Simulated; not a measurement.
{"formula": "Fe3Rh4In", "space_group": "P4/mmm", "property": "relaxed structure and formation energy", "method": {"name": "r²SCAN", "program": "dft", "known_error": "On magnetic metals in our tests, it missed measured formation enthalpies by 0.08 eV per atom and volumes by 2% on average. Its competing phases and elements may have used any of our builds. Put on one zero, their energies agreed within 0.13 meV per atom in nine of ten, but about one magnetic run in fifty ended in another state."}, "notes": ["A learned potential took the relaxation's first steps, and DFT finished it. No distortion of lower symmetry was looked for, except any that an order of spins or orbitals brings, so the crystal may be unstable against one.", "The hull is built from a list of measured and predicted phases of these elements, in the same method. Most of those were relaxed by a learned potential and then loosely by DFT, which in a few left the potential's cell as it was.", "In our tests the cohesive energies of 22 transition metals missed by 0.4 eV per atom on average, and a compound carries its elements' errors in proportion.", "The states at the Fermi level are averaged over about 0.1 eV.", "A label such as Fe1 counts that element's sites, in the structure's order.", "Our list of phases has no other structure of this formula, so none was compared.", "r²SCAN puts the magnetic metals Cr, Fe and Co too low in energy beside many of their compounds, so one that has been made can seem unstable, most of all where that element is among its competing phases. In our tests, the formation energies of CoSb, Co₂P, Zr₂Co, HfCo₂, FeGe, FeSi and Cr₃Si lay about 0.1 to 0.2 eV per atom above measured ones, but those of Pt's alloys with Cr or Fe (CrPt₃, FePt, FePt₃ and Fe₃Pt) lay about as far below.", "The calculation leaves out spin–orbit coupling, which is strong on Rh, and can change or remove the moments, and with them the order and any gap.", "r²SCAN can give a metal moments that are too large, or that the real one lacks, and can choose the wrong order."], "structure": {"cell": {"a": 4.309, "c": 6.122}, "sites": [["Fe", "1a", 0, 0, 0], ["Fe", "1b", 0, 0, 0.5], ["Fe", "1c", 0.5, 0.5, 0], ["Rh", "4i", 0, 0.5, 0.2354], ["In", "1d", 0.5, 0.5, 0.5]], "relaxed_in": "r²SCAN", "before_relaxation": {"source": "a calculated one from the Alexandria database", "space_group": "P4/mmm", "cell": {"a": 4.314, "c": 6.224}, "sites": [["Fe", "1a", 0, 0, 0], ["Fe", "1b", 0, 0, 0.5], ["Fe", "1c", 0.5, 0.5, 0], ["Rh", "4i", 0, 0.5, 0.2353], ["In", "1d", 0.5, 0.5, 0.5]]}}, "values": {"formation_energy_eV_per_atom": -0.288, "energy_above_hull_meV_per_atom": 18, "cohesive_energy_eV_per_atom": 5.06, "band_gap_eV": 0.0, "states_at_fermi_level_per_eV_per_atom": 0.63, "unenhanced_sommerfeld_coefficient_mJ_per_K2_per_mol_of_atoms": 1.49, "density_g_per_cm3": 10.14, "volume_Å3_per_atom": 14.21, "magnetic_order": "ferromagnetic", "kind_of_order_is_decided_in_this_method": true, "net_moment_μB_per_formula_unit": 13.45, "dimensions_of_bonding": 3, "is_polar": false, "nearest_neighbours_Å": {"Fe–Rh": 2.59, "Rh–In": 2.7}, "neighbours": {"Fe1": "8 Rh at 2.59 Å and 6 Fe (4 at 3.05 and 2 at 3.06 Å)", "Fe2": "8 Rh at 2.70 Å, 4 In at 3.05 Å and 2 Fe at 3.06 Å", "Fe3": "8 Rh at 2.59 Å, 4 Fe at 3.05 Å and 2 In at 3.06 Å", "Rh": "6 Fe (4 at 2.59 and 2 at 2.70 Å), 2 In at 2.70 Å and 5 Rh (1 at 2.88 and 4 at 3.05 Å)", "In": "8 Rh at 2.70 Å and 6 Fe (4 at 3.05 and 2 at 3.06 Å)"}, "lowest_mixture_of_other_formulas": [{"formula": "FeRh", "space_group": "Pm-3m", "share_of_atoms": 0.75, "formation_energy_eV_per_atom": -0.235, "structure_is_from": "the Materials Project"}, {"formula": "RhIn", "space_group": "Pm-3m", "share_of_atoms": 0.25, "formation_energy_eV_per_atom": -0.515, "structure_is_from": "the Materials Project"}], "energy_above_that_mixture_meV_per_atom": 18}, "notes_on_the_results": {"notes": ["The formation energy is relative to ferromagnetic bcc Fe, fcc Rh and tetragonal In."]}, "run_times": {"relaxation_and_ground_state": ["The learned potential PET-OMat, first guess at the structure, which DFT may not use (8 atoms): 8 s on 4 vCPUs (Intel Xeon).", "r²SCAN single point, 13 runs: from 8 s (8 atoms, 392 k-points, light settings) to 29 s (8 atoms, 768 k-points, spin-polarised) on 4 vCPUs (AMD EPYC), summing to 3.5 min.", "r²SCAN single point, 7 runs (16 atoms, spin-polarised): from 13 s (200 k-points, light settings) to 26 s (384 k-points) on 16 vCPUs, summing to 2.2 min.", "r²SCAN relaxation, 3 runs (spin-polarised): from 14 s (8 atoms, 360 k-points, 6 steps) to 41 s (16 atoms, 180 k-points, 7 steps) on 16 vCPUs (AMD EPYC), summing to 74 s.", "r²SCAN single point with band energies (8 atoms, 768 k-points, bands at 193 k-points, spin-polarised): 14 s on 16 vCPUs (AMD EPYC).", "Together these used 72 vCPU-minutes."]}}